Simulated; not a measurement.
{"formula": "La2Zn7Ga", "space_group": "P-4m2", "property": "optical response and colour of a metal", "method": {"name": "r²SCAN", "program": "dft", "known_error": "In our tests on 21 metals, its reflectance near 633 nm missed the measured one by 4 percentage points in the median, but by 19 to 28 in copper, TiN and AuAl₂, and in an earlier test by 38 in VN."}, "notes": ["The spectrum is that of independent particles, without local fields or spin–orbit coupling. The free electrons' damping isn't calculated, but taken as 0.1 eV. The transitions between bands are smeared by 0.1 eV, and their lifetimes, which would smooth peaks and dips, are left out.", "A reflectance is a flat surface's at normal incidence, and the colour is that of its mirror reflection in daylight. They and ε are means over polarisations. The film is free-standing and has that mean ε, and the sunlight is AM1.5G. The sphere is far smaller than the wavelength, and a value for a range is a mean over photon energy.", "r²SCAN misplaces the f levels of La, so the transitions from or to them are unreliable.", "The lowest plasmon is taken as the first energy at which ε₁ rises through zero with an ε₂ under 2, or under 5 if that zero is sharp. The strongest peak of energy loss can lie far higher. Over 8 eV ε₁ often grazes zero, so the plasmon can be many eV wide, and another zero could have counted. Its energy hasn't been tested against measurement."], "values": {"unscreened_plasma_energy_of_free_electrons_eV": 4.55, "least_unscreened_plasma_energy_over_polarisations_eV": 3.76, "polarisation_of_plasmon_and_onset": "across c", "lowest_plasmon_eV": 12.83, "interband_onset_eV": null, "reflectance_percent": {"450 nm": 57, "550 nm": 55, "633 nm": 56, "650 nm": 57}, "permittivity_at_633_nm": {"ε1": -4.1, "ε2": 18}, "interband_ε2": {"0.5 eV": 69, "0.75 eV": 41, "1 eV": 27, "1.25 eV": 25, "1.5 eV": 20, "2 eV": 18, "3 eV": 9.7, "5 eV": 8.4}, "plasmonic_quality_−ε1/ε2_at_633_nm": 0.22, "colour_CIELAB": {"L*": 79, "a*": 0, "b*": 0, "C*": 0}, "sunlight_absorbed_by_an_opaque_piece_percent": 37, "daylight_through_a_10_nm_film_percent": 25, "width_of_hyperbolic_range_eV": 0.0, "absorption_of_a_small_sphere_in_water_um2_per_um3": {"400 to 700 nm": 19, "700 to 1350 nm": 5.8}, "mean_interband_ε2_from_800_to_2500_nm": 33}, "structure": {"cell": {"a": 4.323, "c": 10.376}, "sites": [["La", "2g", 0, 0.5, 0.2494], ["Zn", "1a", 0, 0, 0], ["Zn", "1b", 0.5, 0.5, 0], ["Zn", "1c", 0.5, 0.5, 0.5], ["Zn", "2g", 0, 0.5, 0.6321], ["Zn", "2g", 0, 0.5, 0.8716], ["Ga", "1d", 0, 0, 0.5]], "relaxed_in": "r²SCAN", "starting_structure": "a calculated one from the Alexandria database"}, "ground_state": {"method": "r²SCAN", "program": "dft", "energy_above_hull_meV_per_atom": 14, "magnetic_order": "none"}, "notes_on_the_results": {"notes": ["The free electrons' plasma energy is 4.55 eV (4.9 across c and 3.8 along c). The plasmon is given for light polarised across c, where the crystal conducts best. That polarisation's ε₁ first rises through zero at 3.62 eV, but with an ε₂ of 10 that is too damped to count as a plasmon. The lowest zero that is sharp, or has little loss, is the plasmon at 12.83 eV.", "Up to 8 eV, the mean ε₂ of the transitions between bands has a local peak of 12 at 4.0 eV. For light polarised across c, the ε₂ of the transitions between bands is already over 1 at 0.3 eV, the lowest energy that is looked at, so no onset is given. A clear window, in which it stays under 1 just above the plasmon, is looked for only where the plasmon lies under 5 eV.", "At 633 nm, by axis, ε is −5.0 + 22i across c and −2.5 + 11i along c. Depending on the polarisation, it reflects 60% across c and 49% along c, a contrast of 11 points.", "The absorption of a small sphere of it in water has no strong, clear peak between 0.5 and 5 eV, but rises to 62 μm² per μm³ by 5 eV. The sphere's plasmon needs ε₁ near −3.5 and a small ε₂.", "From 2.27 eV to 2.52 eV, ε₁ is negative for one polarisation and positive for another, and that is the widest of several such stretches. But to count as hyperbolic it has to be larger in size than ε₂ in both, and no such range is 0.05 eV wide. Within that stretch it comes nearest at 2.40 eV, where ε is −6.6 + 17i across c and 0.41 + 13i along c."]}, "run_times": {"this_property": ["r²SCAN single point with independent-particle optics (10 atoms, 294 k-points, 147-point k-mesh for the optics, 143 bands, k·p interpolation between the k-points): 1.9 min on 4 vCPUs (AMD EPYC)."]}}